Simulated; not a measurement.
{"formula": "Y2Au3Al", "space_group": "Fmmm", "property": "plasma frequency and Fermi velocity", "method": {"name": "r²SCAN", "program": "The DFT code and BoltzTraP2 26.3.1", "known_error": "In our tests on 28 metals, its plasma frequencies missed the measured ones by 13% in the median and were mostly too high, most of all in the magnets Fe and FeSn, at 1.7 and 2.6 times the measured."}, "notes": ["BoltzTraP2 interpolated the bands from 2526 irreducible k-points. The sums over the Fermi surface are at 300 K, without spin–orbit coupling. The plasma frequency is Drude's, unscreened. All electrons are taken to have one mean free path λ, which isn't calculated. Correlations that make electrons heavier are left out."], "values": {"plasma_frequency_eV": 4.47, "rms_fermi_velocity_1e5_m_per_s": 5.03, "resistivity_times_mean_free_path_1e-16_ohm_m2": 13.7, "lowest_plasma_frequency_eV": 4.24, "highest_plasma_frequency_eV": 4.81, "resistivity_times_mean_free_path_along_best_axis_1e-16_ohm_m2": 11.5, "resistivity_times_mean_free_path_along_worst_axis_1e-16_ohm_m2": 15.9}, "structure": {"cell": {"a": 6.947, "b": 9.212, "c": 15.919}, "sites": [["Y", "8f", 0.25, 0.25, 0.25], ["Y", "8g", 0.2431, 0, 0], ["Au", "8i", 0, 0, 0.1732], ["Au", "16m", 0, 0.2365, 0.413], ["Al", "8i", 0, 0, 0.333]], "relaxed_in": "r²SCAN", "starting_structure": "a calculated one from the Alexandria database"}, "ground_state": {"method": "r²SCAN", "program": "dft", "energy_above_hull_meV_per_atom": 56, "magnetic_order": "none"}, "notes_on_the_results": {"notes": ["The plasma frequency is 4.81 eV along a, 4.34 along c and 4.24 along b, with a root mean square of 4.47. On their own k-mesh, these sums have 0.64 states per eV and atom at the Fermi level.", "The resistivity times λ is 11.5 × 10⁻¹⁶ Ω m² along a, 14.6 along b and 15.9 along c, with a harmonic mean of 13.7."]}, "run_times": {"this_property": ["r²SCAN single point with band energies, 11 runs (12 atoms, 189 k-points): from 8 s (bands at 60 k-points) to 75 s (bands at 842 k-points) on 16 vCPUs, summing to 7.6 min.", "BoltzTraP2, band interpolation and Boltzmann transport, 5 runs (12 atoms, 7 bands): from 5 s (177 irreducible k-points) to 43 s (2,526 irreducible k-points) on 4 vCPUs (Intel Xeon), summing to 75 s.", "Together these used 2.1 vCPU-hours."]}}